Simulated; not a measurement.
{"formula": "Gd(NO3)(OH)2", "space_group": "P2_1", "property": "relaxed structure and ground state", "method": {"name": "r²SCAN", "program": "VASP 6.6.1", "in_general": "The crystal is relaxed with density functional theory in VASP, a plane-wave PAW code, using r²SCAN, a meta-GGA functional, with spin. DFT starts from a learned potential's guess (PET-MAD or PET-OMat) where that lies near the starting structure, and from the starting structure too where the guess goes far. A few collinear magnetic orders are tried wherever a moment survives, and the relaxation keeps the starting symmetry unless such an order lowers it. All this is at 0 K, for perfectly ordered crystals, without zero-point energy, spin–orbit coupling, a Hubbard U or long-range dispersion forces. VASP gives the energies, forces and stresses, and our own optimiser moves the atoms and the cell, with the stress corrected for the finite cutoff."}, "caution": "Some of these results are doubtful; see the notes after them.", "structure": {"cell": {"a": 6.323, "b": 3.722, "c": 7.733, "beta": 96.5}, "sites": [["Gd", "2a", 0.2377, 0, 0.4083], ["N", "2a", 0.279, 0.3704, 0.0722], ["H", "2a", 0.0929, 0.9995, 0.7575], ["H", "2a", 0.3357, 0.4809, 0.6906], ["O", "2a", 0.0197, 0.0064, 0.6407], ["O", "2a", 0.1543, 0.111, 0.084], ["O", "2a", 0.312, 0.4997, 0.9333], ["O", "2a", 0.3731, 0.4927, 0.2156], ["O", "2a", 0.3773, 0.4936, 0.5743]], "relaxed_in": "r²SCAN", "starting_structure": "a measured one from the Crystallography Open Database", "before_relaxation": {"space_group": "P2_1", "cell": {"a": 6.355, "b": 3.723, "c": 7.749, "beta": 96.92}, "sites": [["Gd", "2a", 0.2369, 0, 0.4086], ["N", "2a", 0.2769, 0.3697, 0.0728], ["H", "2a", 0.0838, 0.9987, 0.7533], ["H", "2a", 0.3261, 0.4976, 0.6797], ["O", "2a", 0.02, 0.0097, 0.6403], ["O", "2a", 0.1529, 0.1111, 0.0842], ["O", "2a", 0.3104, 0.5017, 0.9319], ["O", "2a", 0.371, 0.4787, 0.2138], ["O", "2a", 0.3785, 0.5037, 0.5749]]}}, "values": {"volume_Å3_per_atom": 10.05, "density_g_per_cm3": 4.65, "formation_energy_eV_per_atom": -1.602, "cohesive_energy_eV_per_atom": 4.66, "band_gap_eV": 4.12, "least_direct_gap_eV": 4.12, "magnetic_order": "ferromagnetic", "net_spin_moment_μB_per_formula_unit": 7.0, "largest_atomic_spin_moment_μB": 6.89}, "measured": ["Measured at an unlisted temperature: a = 6.355 Å, b = 3.723 Å, c = 7.749 Å and β = 96.92° (Song et al., Chemistry of Materials, 2017; COD 4002700). The relaxed volume is 0.7% smaller. In the measured cell, the relaxed fractional coordinates put every atom but H within 0.06 Å of its measured place, and every H within 0.12 Å. A measured place of H is often rough, above all where it was found with X-rays, which hardly see H and put it too near the atom that it is bonded to."], "notes_on_the_results": {"notes": ["Relaxed Gd(NO₃)(OH)₂: space group P2_1, 18 atoms in the primitive cell, 10.05 Å³ per atom, 4.65 g/cm³", "Neighbours: Gd has 9 O at 2.36 to 2.61 Å. N has 3 O (1 at 1.22, 1 at 1.26 and 1 at 1.28 Å). H1 has 1 O at 0.97 Å, and faces 1 O at 2.54 Å (O–H···O 158°). H2 has 1 O at 0.97 Å, and faces 1 O at 1.90 Å (O–H···O 168°). O1 and O5 have 1 H at 0.97 Å and 3 Gd at 2.36 to 2.49 Å. O2 has 1 N at 1.26 Å and 1 Gd at 2.54 Å. O3 has 1 N at 1.22 Å. O4 has 1 N at 1.28 Å and 2 Gd at 2.57 and 2.61 Å. The shortest Gd–Gd distance is 3.72 Å.", "The strongest bonds, judged by their lengths, form layers, and the shortest contact between those is H–O at 1.90 Å. Between atoms other than H it is O–O at 2.85 Å.", "DFT ends in this structure both from the starting structure and from a learned potential's guess.", "Formation energy: −1.602 eV per atom, from ferromagnetic hcp Gd (space group P6_3/mmc), N₂ molecules, H₂ molecules and O₂ molecules.", "Magnetism: undecided, since the lowest states are too close to rank with confidence. One has opposed spins and no net moment, and the results here are for another, which is ferromagnetic, with a net moment of 7.00 μB per formula unit (μ₀M = 0.902 T). The moments within atomic spheres, whose radii are about 0.4 of each atom's shortest bond and so grow with it, are Gd 6.89 μB.", "No state is clearly lower than this one, of those found from ten collinear starts. On the structure relaxed from parallel spins, rougher runs with fewer k-points give the states these energies in meV per Gd, by the share of Gd–Gd pairs that are opposed: none at 3.72 Å, half at 3.93 Å and all at 6.94 Å, −5.2; none at 3.72 Å, half at 3.93 Å and none at 6.94 Å, −4.9; none at 3.72 Å, all at 3.93 Å and none at 6.94 Å, −1.0; none at 3.72 Å, none at 3.93 Å and all at 6.94 Å, −0.6; parallel, 0; all at 3.72 Å, half at 3.93 Å and half at 6.94 Å, +1.4. With each relaxed and with the full k-points, the best other state lies 0.5 meV per Gd lower. That is within these runs' error, and here parallel spins are shown. The list leaves out further states, from −0.4 up.", "Band gap (r²SCAN): 4.12 eV, direct, at a point near k = (0.41, 0.4, −0.17). Both edges belong to the majority spin. Here k is in the reciprocal axes of the conventional cell."]}, "run_times": {"this_calculation": ["VASP, r²SCAN single point, 15 runs (spin-polarised, light settings): from 2.7 min (18 atoms, 24 k-points) to 20 min (36 atoms, 16 k-points) on 4 vCPUs, summing to 2.6 h.", "VASP, r²SCAN single point, 2 runs (36 atoms, spin-polarised): 8.6 min (16 k-points, light settings) and 38 min (60 k-points) on 16 vCPUs.", "The learned potential PET-OMat, finite-difference Hessian to precondition DFT's relaxation, 4 runs: from 13 s (18 atoms) to 18 s (36 atoms) on 4 vCPUs (AMD EPYC), summing to 60 s.", "VASP, r²SCAN relaxation, 3 runs (18 atoms, spin-polarised): from 11 min (18 k-points, 8 steps) to 15 min (120 k-points, 3 steps) on 16 vCPUs (AMD EPYC), summing to 40 min.", "VASP, r²SCAN relaxation, 2 runs (36 atoms, 60 k-points, spin-polarised): 45 min (8 steps) and 47 min (3 steps) on 32 vCPUs.", "VASP, r²SCAN single point with band energies (18 atoms, 120 k-points, bands at 186 k-points, spin-polarised): 24 min on 16 vCPUs (Intel Xeon).", "Together these used 89 vCPU-hours."]}}